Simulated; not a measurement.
{"formula": "Sr2RuGa3", "space_group": "P6_3/mmc", "property": "orbital make-up of the electronic states", "method": {"name": "r²SCAN, with Löwdin's projections of the states", "program": "our DFT code", "known_error": "In our tests on 61 crystals, our DFT code and VASP agreed within 0.05 eV on a centre and 1 point on a share nine times in ten, but another choice of orbitals often changes a share by 10 to 60% of itself, and typically moves a centre by 0.1 eV, or by 0.3 for an early metal's d and 0.7 for a metal's p."}, "notes": ["Our DFT code projects the states on free atoms' orbitals, made orthogonal by Löwdin's method, and our own script averages over energy, so counts and shares are approximate.", "A shell's centre is the mean energy of the middle 80% of its filled states, over all its element's atoms, and its marks are the means around their 10% and 90% points. Its count includes its share of the bonds, so a formally empty shell has one too.", "Energies are from the Fermi level, and states are counted down to −12 eV, or −17 for Ga 4s and Ga 4p. A shell may have gaps between its marks, so its centre is a mean and needn't be a level. Weight in a distant band can pull a mark far out, and the centre too.", "Densities of states are of both spins, and are converged to about 5%, except beside narrow peaks and in dips. Those at the Fermi level are averaged over about 0.1 eV, so beside a steep edge they take in its tail.", "The rest of the states lies in shells that aren't named, such as most elements' outer s, or in no orbital, as between the atoms. Most metals' empty p shells aren't projected on, so their neighbours' counts and shares take in part of that weight.", "The empty d shell of Sr is projected on for the shares, and not for the counts.", "The d shell of Sr is wide enough to take in part of the neighbours' states, so its weight at the Fermi level can be too high."], "structure": {"cell": {"a": 5.85, "c": 8.76}, "sites": [["Sr", "4f", "1/3", "2/3", 0.0485], ["Ru", "2a", 0, 0, 0], ["Ga", "6h", 0.8502, 0.7004, 0.25]], "relaxed_in": "r²SCAN", "starting_structure": "a calculated one from the Alexandria database"}, "values": {"filled_shells": {"Ru 4d": {"electrons_per_atom": 7.6, "centre_eV": -1.65, "lower_mark_eV": -3.3, "upper_mark_eV": -0.6}, "Ga 4s": {"electrons_per_atom": 1.3, "centre_eV": -6.06, "lower_mark_eV": -8.8, "upper_mark_eV": -2.5}, "Ga 4p": {"electrons_per_atom": 2.4, "centre_eV": -2.35, "lower_mark_eV": -6.4, "upper_mark_eV": -0.4}}, "states_at_the_fermi_level_per_eV_per_atom": 0.54, "mean_states_per_eV_per_atom_in_ranges_from_the_fermi_level": {"−1.5 to 0 eV": 0.72, "−0.3 to 0 eV": 0.48, "0 to 0.3 eV": 0.57, "0 to 1.5 eV": 0.43}, "shares_at_the_fermi_level_percent": {"Ga 4p": 40, "Ru 4d": 28, "Sr 4d": 23, "Ga 4s": 3, "the rest": 5}, "states_at_the_fermi_level_per_eV_per_atom_of_its_element": {"Sr 4d": 0.37, "Ru 4d": 0.92, "Ga 4s": 0.035, "Ga 4p": 0.44}}, "ground_state": {"method": "r²SCAN", "program": "our DFT code", "energy_above_hull_meV_per_atom": 63, "magnetic_order": "none"}, "notes_on_the_results": {"notes": ["Within 1.5 eV of the Fermi level the density of states, per eV and atom and averaged over about 0.1 eV, is highest (1.14) at −1.20 eV. It stays above half of that from −2.43 to −0.93 eV, which reaches beyond those 1.5 eV. Within 1.5 eV of the Fermi level it is lowest (0.23) at +0.90 eV."]}, "run_times": {"this_property": ["Our DFT code, r²SCAN single point with density of states, 2 runs (12 atoms, 196 k-points, 1,352-point k-mesh for the density of states): 17 to 21 s each on 16 vCPUs (AMD EPYC).", "Of these, the runs added for the analysis of the shells (methods run: r²SCAN) used 4.5 vCPU-minutes.", "Of these, the runs added for the analysis of the Fermi level (methods run: r²SCAN) used 5.6 vCPU-minutes.", "A calculation may also rest on runs that weren't added for it."]}}